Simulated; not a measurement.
{"property": "adsorption energy", "adsorbate": "CHF3", "adsorbate_name": "trifluoromethane", "adsorbate_formula": "CHF3", "surface": "bare α-Al₂O₃(0001)", "series": ["Adsorption of the fluoromethanes on bare α-Al₂O₃(0001), changing the number of F", "Adsorption of compounds of C on bare α-Al₂O₃(0001), changing the ligands", "Adsorption of CHF3 on bare oxides, changing the oxide", "Adsorption of CHF3 on α-Al₂O₃(0001), changing how the surface is ended"], "definition": "The energy of the slab with one adsorbate, less those of the relaxed clean slab and the free adsorbate, so that a negative one means binding. It has no zero-point, thermal or spin–orbit term.", "method": "Plane-wave PAW DFT, with a dipole correction and Gaussian smearing of 0.01 eV, extrapolated to none. r²SCAN+rVV10 relaxed the slabs at a cutoff of 570 eV with the Γ point. rev-vdW-DF2, RPBE-D3, HSE06-D3 and ωB97M-V are self-consistent single points on those structures, at 510 eV (570 for ωB97M-V). D3 is the dftd3 library's, with zero damping for RPBE and Becke–Johnson damping for HSE06. The free adsorbate is in a box, at Γ. The DFT code's cutoffs are the middle of a smooth edge, and its single points have its search for lower electronic states. The slab's runs have no spin, and that with the adsorbate was tested for a magnetic state.", "slab": "The slab was cut from the bulk crystal, with 4 Al–O₃–Al layers, of which the lowest is held. Its back is bare and relaxed. Its cell has 56 Al and 84 O, and one adsorbate on one side, which is 0.73 per nm².", "search": "The learned potential PET-MAD with D3 and another learned potential proposed poses from 208 starts and 48 further moves. DFT took a few steps in 10 trials, and went on to relax 4. The search was for the whole molecule, and didn't look for its reactions, whose products may lie much lower. Starts were put in contact, so a barrier may lie between the gas and a structure here.", "known_errors": "Against 25 measured energies of small molecules on bare MgO, TiO₂ and ZnO, r²SCAN+rVV10 passed our check. It missed them by 0.12 eV on average (20% of their mean), always binding too strongly, and changes between like cases by 0.08 eV (23%). The other methods' errors in the energies were 9% in rev-vdW-DF2, 17% in RPBE-D3, 24% in HSE06-D3 and 19% in ωB97M-V. None of those adsorbates had F, so this case counts as unchecked. In 76 adsorptions of molecules on silicon and, less often, its oxide and nitride, mostly weak ones, the mean differences from our values corrected to CCSD(T) were 8% (0.05 eV) for r²SCAN+rVV10, 10% for rev-vdW-DF2, 12% for ωB97M-V, 15% for RPBE-D3 and 17% for HSE06-D3. In 70 random cases, two searches that were at least as thorough as this one differed by over 0.05 eV in five (by up to 1.2 eV, or about 50%), and in a sixth only one of them found a minimum with the molecule whole. So a lower structure is missed in a few per cent or more. In 25 cases, 1.3 to 2 times the area moved the energy by 0.02 eV on average (1%), and 0.19 at most. In 27 cases on nine crystalline faces, a slab half as thick again moved it by 0.01 eV on average (1%) and 0.08 at most, but on rutile TiO₂(110) the thickness moved it by up to 0.3 eV (12%).", "adsorption_energy_eV": {"r²SCAN+rVV10": -0.84, "rev-vdW-DF2": -0.69, "RPBE-D3": -0.61, "HSE06-D3": -0.73, "ωB97M-V": -0.81}, "agreement": "The 5 functionals agree on the sign. They span 0.23 eV, or 27% of r²SCAN+rVV10's value.", "log10_of_the_desorption_rate_per_s": {"about": "Only an estimate, which takes the binding energy for the barrier. Its prefactor of 1e16 per second is assumed, and could be off by two or three powers of ten. Each 0.1 eV of error in the energy is about another, and r²SCAN+rVV10 mostly binds too strongly, so the true rate is probably higher, and may lie outside the range. A reaction may come first.", "150 °C": {"r²SCAN+rVV10": 6, "range_over_the_functionals": [6, 9]}, "300 °C": {"r²SCAN+rVV10": 9, "range_over_the_functionals": [9, 11]}}, "in_r²SCAN+rVV10": {"geometry": {"about": "A bond here is a distance within 0.4 Å of the sum of two covalent radii, or 0.3 Å with H.", "binding": "1 of its F is bonded to 1 Al of the surface.", "bonds_to_the_surface": {"adsorbate F (which had bonds to 1 C) to surface Al (which had bonds to 3 O)": {"ang": [1.94], "bond_index_ICOBI": [0.28]}}, "height_of_its_lowest_F_over_the_outermost_Al_and_O_ang": 2.24, "its_most_changed_bonds_free_and_adsorbed_ang": {"C–F": [[1.338, 1.456], [1.338, 1.313], [1.339, 1.315]], "C–H": [[1.091, 1.093]]}, "largest_move_in_the_slab_but_for_H_ang": {"Al": 0.23}, "shortest_distance_to_its_periodic_images_ang": 10.56}, "parts_of_the_energy_eV": {"straining_the_slab": 0.18, "straining_the_adsorbate": 0.21, "joining_the_two_in_those_shapes": -1.23}, "rVV10's_term_within_the_whole_eV": -0.19, "bader_charges_e": {"net_on_the_adsorbate's_atoms": -0.03, "at_its_closest_bonds_before_and_after": {"adsorbate F (which had bonds to 1 C)": [-0.67, -0.7], "surface Al (which had bonds to 3 O)": [2.55, 2.58]}}, "dipole_of_the_free_adsorbate_debye": 1.56, "shift_of_the_vacuum_level_on_adsorption_eV": -0.07, "vibrations": {"about": "Harmonic and unscaled. The slab is fixed but for atoms bonded to the adsorbate (unless 6.5 or more times as heavy as their partner), so some modes are partly the slab's. The zero-point change is with all of it fixed. The adsorbed list has only modes with over 12% of their kinetic energy on the adsorbate. Modes against the surface are rough, and those under 100 cm⁻¹ aren't listed.", "free_per_cm": [3102, 1376, 1375, 1133, 1128, 1125, 696, 503, 503], "adsorbed_per_cm": [3094, 1385, 1380, 1198, 1171, 834, 669, 501, 472, 359, 236, 132, 104], "change_of_zero_point_energy_on_adsorption_eV": 0.02}, "structure": {"about": "In Å, from the slab's nearest atom, with z along the outward normal.", "cell_ang": [[12.576, 0.0, 0.0], [-6.288, 10.891, 0.0], [0.0, 0.0, 24.0]], "adsorbate": ["C -1.75 -0.33 2.28", "H -2.37 -0.06 1.42", "F -0.37 -0.07 1.91", "F -1.79 -1.61 2.59", "F -1.94 0.40 3.35"], "nearest_atoms_of_the_slab": ["Al 0.00 0.00 0.00", "O -2.92 0.96 -0.35", "O -1.29 -1.04 -0.41", "O -3.87 -1.45 -0.36", "O -0.28 1.63 -0.39", "Al -2.69 -0.52 -1.54", "O 1.55 -0.58 -0.37", "Al -4.51 1.57 -0.36", "Al -1.79 2.07 -1.24", "O -2.02 -3.69 -0.38", "Al -3.60 -3.11 -0.27", "O 0.61 -3.00 -0.37"]}}, "orbital_levels_from_the_vacuum_eV": {"about": "A thin slab's edges differ from a thick crystal's, and may be those of either face. An empty level within 1.2 eV of the vacuum is left out.", "r²SCAN+rVV10": {"clean_slab_over_the_whole_zone": {"highest_filled": -6.63, "lowest_empty": -1.29}, "free_adsorbate": {"highest_filled": -9.95}, "with_the_adsorbate_on_the_mesh": {"highest_filled": -6.56, "shares_of_those_on_the_adsorbate": [0.0]}}, "HSE06": {"clean_slab_over_the_whole_zone": {"highest_filled": -7.37}, "free_adsorbate": {"highest_filled": -11.04}, "with_the_adsorbate_on_the_mesh": {"highest_filled": -7.31, "shares_of_those_on_the_adsorbate": [0.0]}}}, "runs_below": "They are those on the slab with its adsorbate, and any that ran out of memory. The references' had like inputs, and are left out with their warnings. The first steps were stopped after six on purpose, which the DFT code can call a failure.", "run_times": ["relaxations with a learned potential, and not DFT (145 atoms): 26 s on one shared H100.", "search for poses with the learned potential PET-MAD-S 1.6.0 and D3 (145 atoms): 1,810 s on 16 vCPUs (AMD EPYC).", "r²SCAN+rVV10 first steps from several poses in the DFT code, 3 runs (145 atoms): 226 to 384 s each on 8 vCPUs (AMD EPYC).", "r²SCAN+rVV10 relaxation, 4 runs (145 atoms): 57 to 149 s each on 8 vCPUs (AMD EPYC, Intel Xeon).", "r²SCAN+rVV10 forces at displaced structures, for vibrations, in the DFT code (145 atoms): 1,204 s on 8 vCPUs (AMD EPYC).", "r²SCAN+rVV10 single point (145 atoms): 129 s on 8 vCPUs (AMD EPYC).", "rev-vdW-DF2 and RPBE single points (145 atoms): 28 s on 8 vCPUs (AMD EPYC).", "HSE06 single point (145 atoms): 13 s on one H200.", "ωB97M-V single point (145 atoms): 15 s on one H200."]}